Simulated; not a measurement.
{"formula": "Ni2BiAs", "space_group": "Pbcm", "property": "relaxed structure and formation energy", "method": {"name": "r²SCAN", "program": "dft", "known_error": "On compounds other than oxides and halides in our tests, it missed measured formation enthalpies by 0.06 eV per atom and volumes by 1.6% on average. Its competing phases and elements may have used any of our builds. Put on one zero, their energies agreed within 0.13 meV per atom in nine of ten, but about one magnetic run in fifty ended in another state."}, "notes": ["A learned potential took the relaxation's first steps, and DFT finished it. No distortion of lower symmetry was looked for, except any that an order of spins or orbitals brings, so the crystal may be unstable against one.", "The values with spin–orbit coupling rest on a further run, with no atom moved. All the others leave it out. In our tests on four compounds of Pb, formation energies lay 0.12 eV per atom below measured enthalpies on average without the coupling, and 0.03 below with it.", "The hull is built from a list of measured and predicted phases of these elements, in the same method. Most of those were relaxed by a learned potential and then loosely by DFT, which in a few left the potential's cell as it was.", "In our tests the cohesive energies of 22 transition metals missed by 0.4 eV per atom on average, and a compound carries its elements' errors in proportion.", "Without spin–orbit coupling, which lowers free atoms of Tl, Pb, Bi and Po, the cohesive energy is too high.", "The states at the Fermi level are averaged over about 0.1 eV.", "A label such as Ni1 counts that element's sites, in the structure's order.", "Our list of phases has no other structure of this formula, so none was compared."], "values": {"formation_energy_eV_per_atom": -0.12, "energy_above_hull_meV_per_atom": 68, "cohesive_energy_eV_per_atom": 3.73, "band_gap_eV": 0.0, "states_at_fermi_level_per_eV_per_atom": 0.58, "unenhanced_sommerfeld_coefficient_mJ_per_K2_per_mol_of_atoms": 1.36, "density_g_per_cm3": 10.0, "volume_Å3_per_atom": 16.66, "magnetic_order": "none", "formation_energy_with_spin_orbit_eV_per_atom": -0.088, "band_gap_with_spin_orbit_eV": 0.0, "states_at_fermi_level_with_spin_orbit_per_eV_per_atom": 0.62, "dimensions_of_bonding": 3, "is_polar": false, "nearest_neighbours_Å": {"Ni–As": 2.38, "Ni–Bi": 2.67}, "neighbours": {"Ni1": "4 As (2 at 2.38 and 2 at 2.50 Å), 2 Ni at 2.61 Å and 2 Bi at 2.77 Å", "Ni2": "2 As at 2.38 Å, 2 Ni at 2.61 Å and 4 Bi (2 at 2.67 and 2 at 2.84 Å)", "Bi": "6 Ni (2 at 2.67, 2 at 2.77 and 2 at 2.84 Å) and 4 Bi (2 at 3.37 and 2 at 3.46 Å)", "As": "6 Ni (4 at 2.38 and 2 at 2.50 Å) [distorted AsNi₆ trigonal prism]"}, "lowest_mixture_of_other_formulas": [{"formula": "Ni12As5", "space_group": "I4/m", "share_of_atoms": 0.518, "formation_energy_eV_per_atom": -0.224, "structure_is_by_analogy": true}, {"formula": "Bi", "share_of_atoms": 0.25}, {"formula": "Ni11As8", "space_group": "P4_12_12", "share_of_atoms": 0.232, "formation_energy_eV_per_atom": -0.309, "structure_is_from": "the Materials Project"}], "energy_above_that_mixture_meV_per_atom": 68}, "structure": {"cell": {"a": 7.6, "b": 6.726, "c": 5.215}, "sites": [["Ni", "4c", 0.0847, 0.25, 0], ["Ni", "4c", 0.6753, 0.25, 0], ["Bi", "4d", 0.3746, 0.0913, 0.25], ["As", "4d", 0.12, 0.5644, 0.25]], "relaxed_in": "r²SCAN", "before_relaxation": {"source": "a calculated one from the Alexandria database", "space_group": "Pbcm", "cell": {"a": 7.395, "b": 6.986, "c": 5.293}, "sites": [["Ni", "4c", 0.0719, 0.25, 0], ["Ni", "4c", 0.6875, 0.25, 0], ["Bi", "4d", 0.3759, 0.0892, 0.25], ["As", "4d", 0.1213, 0.5494, 0.25]]}}, "notes_on_the_results": {"notes": ["Through its 4 As, Ni1 shares edges with 5 Ni, and corners with 10 Ni (Ni–As–Ni 103 to 143°). Through its 2 As, Ni2 shares an edge with 1 Ni, and corners with 8 Ni (Ni–As–Ni 66 to 143°). That count leaves out Bi.", "The formation energy is relative to ferromagnetic fcc Ni, rhombohedral Bi and black As (not its usual form).", "No lower state came from starting with parallel or opposed spins."]}, "run_times": {"relaxation_and_ground_state": ["The learned potential PET-OMat, first guess at the structure, which DFT may not use (16 atoms): 6 s on 4 vCPUs (AMD EPYC).", "r²SCAN single point, 2 runs (16 atoms): 18 s (120 k-points, light settings) and 34 s (54 k-points, spin-polarised) on 4 vCPUs (Intel Xeon).", "r²SCAN single point, 10 runs (16 atoms): from 9 s to 34 s (both of those: 120 k-points, spin-polarised, light settings) on 16 vCPUs (Intel Xeon), summing to 3.1 min.", "r²SCAN relaxation, 2 runs (16 atoms): 24 s (144 k-points, 6 steps) and 58 s (350 k-points, 5 steps) on 16 vCPUs (Intel Xeon).", "r²SCAN single point with band energies (16 atoms, 180 k-points, bands at 170 k-points): 27 s on 16 vCPUs (Intel Xeon).", "r²SCAN single point with density of states (16 atoms, 72 k-points, 576-point k-mesh for the density of states): 15 s on 16 vCPUs (Intel Xeon).", "r²SCAN+SOC single point with density of states (16 atoms, 72 k-points, 576-point k-mesh for the density of states): 2.1 min on 16 vCPUs (AMD EPYC).", "Together these used 2.0 vCPU-hours."]}}